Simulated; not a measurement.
{"formula": "LaCuAl2Si", "space_group": "I4mm", "property": "relaxed structure and formation energy", "method": {"name": "r²SCAN", "program": "dft", "known_error": "On alloys and other crystals with few anions or none in our tests, it missed measured formation enthalpies by 0.05 eV per atom and volumes by 1.5% on average. Its competing phases and elements may have used one too. Put on one zero, their energies agreed within 0.13 meV per atom in nine of ten, but about one magnetic run in fifty ended in another state."}, "notes": ["A learned potential took the relaxation's first steps, and DFT finished it. No distortion of lower symmetry was looked for, except any that an order of spins or orbitals brings, so the crystal may be unstable against one.", "The hull is built from a list of measured and predicted phases of these elements, in the same method. Most of those were relaxed by a learned potential and then loosely by DFT, which in a few left the potential's cell as it was.", "In our tests the cohesive energies of 22 transition metals missed by 0.4 eV per atom on average, and a compound carries its elements' errors in proportion.", "The states at the Fermi level are averaged over about 0.1 eV.", "The formation energy is relative to double hcp La, fcc Cu, fcc Al and diamond Si.", "Our list of phases has no other structure of this formula, so none was compared."], "values": {"formation_energy_eV_per_atom": -0.574, "energy_above_hull_meV_per_atom": 1, "cohesive_energy_eV_per_atom": 4.51, "band_gap_eV": 0.0, "states_at_fermi_level_per_eV_per_atom": 0.28, "unenhanced_sommerfeld_coefficient_mJ_per_K2_per_mol_of_atoms": 0.66, "density_g_per_cm3": 5.07, "volume_Å3_per_atom": 18.65, "magnetic_order": "none", "dimensions_of_bonding": 3, "is_polar": true, "nearest_neighbours_Å": {"Cu–Si": 2.37, "Cu–Al": 2.46, "La–Si": 3.14}, "neighbours": {"La": "4 Si at 3.14 Å, 4 Cu at 3.28 Å and 8 Al (4 at 3.35 and 4 at 3.38 Å)", "Cu": "1 Si at 2.37 Å, 4 Al at 2.46 Å and 4 La at 3.28 Å", "Al": "2 Cu at 2.46 Å, 2 Si at 2.65 Å, 4 Al at 2.98 Å and 4 La (2 at 3.35 and 2 at 3.38 Å) [distorted cuboctahedron]", "Si": "1 Cu at 2.37 Å, 4 Al at 2.65 Å and 4 La at 3.14 Å"}, "lowest_mixture_of_other_formulas": [{"formula": "LaCu2Al4Si", "space_group": "P4/nmm", "share_of_atoms": 0.533, "formation_energy_eV_per_atom": -0.475, "structure_is_by_analogy": true}, {"formula": "La2CuSi3", "space_group": "Fmmm", "share_of_atoms": 0.2, "formation_energy_eV_per_atom": -0.811, "structure_is_from": "Alexandria"}, {"formula": "LaCuAl3", "space_group": "I4mm", "share_of_atoms": 0.167, "formation_energy_eV_per_atom": -0.513, "structure_is_from": "the Materials Project"}, {"formula": "LaAlSi", "space_group": "I4_1md", "share_of_atoms": 0.1, "formation_energy_eV_per_atom": -0.745, "structure_is_from": "the Materials Project"}], "energy_above_that_mixture_meV_per_atom": 1}, "structure": {"cell": {"a": 4.21, "c": 10.526}, "sites": [["La", "2a", 0, 0, 0], ["Cu", "2a", 0, 0, 0.3698], ["Al", "4b", 0, 0.5, 0.2482], ["Si", "2a", 0, 0, 0.5946]], "relaxed_in": "r²SCAN", "before_relaxation": {"source": "a guess, made by putting other elements into another crystal's structure, and relaxing or resizing it with learned potentials", "space_group": "I4mm", "cell": {"a": 4.221, "c": 10.453}, "sites": [["La", "2a", 0, 0, 0], ["Cu", "2a", 0, 0, 0.3698], ["Al", "4b", 0, 0.5, 0.2504], ["Si", "2a", 0, 0, 0.5976]]}}, "notes_on_the_results": {"notes": ["The relaxed crystal is itself among the listed phases, one built by analogy with a form of LaPtAl₂Si.", "No lower state came from starting with parallel or opposed spins.", "It has no gap, as the valence and conduction bands overlap, by at least 0.68 eV."]}, "run_times": {"relaxation_and_ground_state": ["The learned potential PET-MAD, first guess at the structure, which DFT may not use (5 atoms): 13 s on 4 vCPUs (Intel Xeon).", "r²SCAN single point, 10 runs: from 8 s (5 atoms, 400 k-points, light settings) to 25 s (10 atoms, 200 k-points, spin-polarised, light settings) on 4 vCPUs (AMD EPYC), summing to 2.2 min.", "r²SCAN single point (10 atoms, 288 k-points, spin-polarised, light settings): 18 s on 16 vCPUs (AMD EPYC).", "r²SCAN relaxation, 2 runs (5 atoms): 14 s (400 k-points, 6 steps) and 19 s (972 k-points, 4 steps) on 4 vCPUs (AMD EPYC).", "r²SCAN single point with band energies, 3 runs (5 atoms, 512 k-points): from 11 s (bands at 34 k-points) to 15 s (bands at 210 k-points) on 4 vCPUs (AMD EPYC), summing to 39 s.", "r²SCAN single point with band energies (5 atoms, 512 k-points, bands at 718 k-points): 14 s on 16 vCPUs (AMD EPYC).", "Together these used 23 vCPU-minutes."]}}